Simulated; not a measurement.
{"formula": "Sr2WO5", "space_group": "Cmcm", "property": "refractive index and optical absorption", "method": {"name": "r²SCAN by independent particles, moved to HSE06's gap, without excitons, local fields, phonons or spin–orbit coupling", "program": "dft", "known_error": "In our tests on 54 crystals with direct gaps over 1.2 eV, it missed the refractive index measured below the gap by 3% on average, while Abbe numbers were about a quarter too high, and absorption near the edge was often only half the measured."}, "notes": ["If p, d or f levels of W form a band edge, spin–orbit coupling mixes them, which can brighten a weak or forbidden transition, though not one that parity forbids, and can shrink the spread between polarisations.", "The onsets share the error of HSE06's gap. In our tests on 35 oxides of early transition metals to which it gave over 4 eV, HSE06's gap was always wider than the measured one, mostly an edge of absorption, by 1.0 eV on average.", "The remaining notes are on the crystal's structure and ground state.", "In a wide-gap oxide of Ti, V, Nb, Ta, Mo or W, the gap in r²SCAN is typically 0 to 15% below the measured edge of absorption, by our tests."], "caution": "The crystal's structure or ground state is in some doubt; see the notes after the results.", "values": {"refractive_index_at_long_wavelengths": 1.94, "electronic_permittivity": 3.77, "refractive_index_at_589_nm": 2.0, "refractive_index_at_589_nm_by_polarisation": {"along a": 1.99, "along b": 2.0, "along c": 2.01}, "birefringence_at_long_wavelengths": 0.024, "birefringence_at_589_nm": 0.017, "abbe_number": 24, "onset_of_direct_absorption_at_1_per_μm_eV": 4.99, "onset_above_band_gap_eV": 0.66, "onset_of_direct_absorption_at_10_per_μm_eV": 5.11, "direct_absorption_at_589_nm_per_μm": 0, "efficiency_of_an_ideal_solar_cell_0.5_μm_thick_by_direct_absorption_percent": 0.0}, "structure": {"cell": {"a": 3.971, "b": 12.324, "c": 10.93}, "sites": [["Sr", "8f", 0, 0.1408, 0.0697], ["W", "4c", 0, 0.8449, 0.25], ["O", "4c", 0, 0.3286, 0.25], ["O", "8f", 0, 0.0497, 0.6292], ["O", "8f", 0, 0.2647, 0.6194]], "relaxed_in": "r²SCAN", "starting_structure": "a calculated one from the Alexandria database"}, "ground_state": {"method": "r²SCAN", "program": "dft", "energy_above_hull_meV_per_atom": 161, "magnetic_order": "none"}, "notes_on_the_results": {"notes": ["Every transition is moved up by 1.03 eV, which makes the least direct gap 4.45 eV, as in HSE06. The band gap in HSE06 is 4.33 eV, and without phonons nothing is absorbed between the two.", "The transition across r²SCAN's least direct gap, at Γ, is forbidden or nearly so: its Kane energy 2|p|²/m is under 0.01 eV. The first transition at that point whose mean Kane energy is 1 eV or more lies 0.69 eV higher.", "Direct absorption that is under 1 per μm, but can still matter in a thick piece, begins at the least direct gap of 4.45 eV.", "Some polarisation reaches 1 per μm at 4.90 eV, and at 5.05 eV all of them do, a spread of 0.15 eV. By axis, it is first reached at 4.99 eV along a, 5.05 eV along b and 4.90 eV along c.", "Up to 11 eV, the mean ε₂, smoothed by 0.1 eV, has 6 peaks, of which the lowest in energy and the most prominent are 8.3 at 5.3 eV, 5.4 at 6.2 eV, 3.2 at 7.2 eV and 3.6 at 10.5 eV.", "Spin–orbit coupling, which is left out, narrows the band gap by 0.06 eV, but hardly changes the least direct one.", "The remaining notes are on the crystal's structure and ground state.", "The crystal lies 161 meV per atom above another structure of this formula, one from our own calculations in space group C2/m.", "Another structure of this formula, one from the Materials Project in space group Pnma, lies 148 meV per atom below the crystal."]}, "run_times": {"this_property": ["HSE06 single point with band energies (16 atoms, 24 k-points, bands at 4 k-points): 17 s on 16 vCPUs (AMD EPYC).", "r²SCAN single point with independent-particle optics (16 atoms, 80 k-points, 40-point k-mesh for the optics, 149 bands, k·p interpolation between the k-points): 74 s on 4 vCPUs (AMD EPYC).", "r²SCAN single point with independent-particle optics (16 atoms, 80 k-points, 1 k-point for the optics, 58 empty bands): 21 s on 4 vCPUs (AMD EPYC).", "Together these used 11 vCPU-minutes."]}}